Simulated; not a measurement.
{"formula": "Sr2SnGeSe4", "space_group": "P2/m", "property": "orbital make-up of the electronic states", "method": {"name": "r²SCAN+rVV10, with Löwdin's projections of the states", "program": "our DFT code", "known_error": "In our tests on 61 crystals, our DFT code and VASP agreed within 0.05 eV on a centre and 1 point on a share nine times in ten, but another choice of orbitals often changes a share by 10 to 60% of itself, and typically moves a centre by 0.1 eV, or by 0.3 for an early metal's d and 0.7 for a metal's p."}, "notes": ["Our DFT code projects the states on free atoms' orbitals, made orthogonal by Löwdin's method, and our own script averages over energy, so counts and shares are approximate.", "A shell's centre is the mean energy of the middle 80% of its filled states, over all its element's atoms, and its marks are the means around their 10% and 90% points. Its count includes its share of the bonds, so a formally empty shell has one too.", "Energies are from the valence-band top, and states are counted down to −17 eV. A shell may have gaps between its marks, so its centre is a mean and needn't be a level. Weight in a distant band can pull a mark far out, and the centre too.", "The shares of the highest filled and the lowest empty state are means over any states that are degenerate with them. Those within 0.3 eV can differ, since a flatter band nearby can outweigh that state.", "The rest of the states lies in shells that aren't named, such as most elements' outer s, or in no orbital, as between the atoms. Most metals' empty p shells aren't projected on, so their neighbours' counts and shares take in part of that weight.", "The empty d shell of Sr is projected on for the shares, and not for the counts.", "The d shell of Sr is wide enough to take in part of the neighbours' states, so its weight in the filled states can be too high.", "These states are calculated without spin–orbit coupling, which would split Se 4p and Sn 5p.", "The remaining notes are on the crystal's structure and ground state.", "The gap in r²SCAN+rVV10 is typically 20 to 30% too narrow, by our tests."], "structure": {"cell": {"a": 7.417, "b": 4.279, "c": 7.427, "beta": 109.4}, "sites": [["Sr", "1a", 0, 0, 0], ["Sr", "1e", 0.5, 0.5, 0], ["Sn", "1f", 0, 0.5, 0.5], ["Ge", "1g", 0.5, 0, 0.5], ["Se", "2m", 0.2542, 0, 0.7387], ["Se", "2n", 0.2633, 0.5, 0.267]], "relaxed_in": "r²SCAN+rVV10", "starting_structure": "a calculated one from the Alexandria database"}, "values": {"filled_shells": {"Sn 5s": {"electrons_per_atom": 1.9, "centre_eV": -5.21, "lower_mark_eV": -8.1, "upper_mark_eV": -0.3}, "Sn 5p": {"electrons_per_atom": 1.7, "centre_eV": null, "lower_mark_eV": null, "upper_mark_eV": -2.3}, "Ge 4s": {"electrons_per_atom": 2.0, "centre_eV": -6.92, "lower_mark_eV": -9.3, "upper_mark_eV": -1.0}, "Ge 4p": {"electrons_per_atom": 1.7, "centre_eV": null, "lower_mark_eV": null, "upper_mark_eV": -2.3}, "Se 4p": {"electrons_per_atom": 4.9, "centre_eV": -2.33, "lower_mark_eV": -4.4, "upper_mark_eV": -0.9}}, "shares_within_0.3_eV_of_the_valence_band_top_percent": {"Se 4p": 58, "Sn 5s": 27, "Sr 4d": 10, "Ge 4p": 1, "Sn 5p": 1, "the rest": 4}, "shares_within_0.3_eV_of_the_conduction_band_bottom_percent": {"Ge 4p": 43, "Sn 5p": 22, "Se 4p": 6, "Sr 4d": 3, "the rest": 26}, "shares_of_the_highest_filled_state_percent": {"Se 4p": 68, "Sn 5s": 26, "Ge 4s": 1, "the rest": 5}, "shares_of_the_lowest_empty_state_percent": {"Ge 4p": 43, "Sn 5p": 22, "Sr 4d": 2, "Se 4p": 1, "the rest": 32}}, "ground_state": {"method": "r²SCAN+rVV10", "program": "our DFT code", "energy_above_hull_meV_per_atom": 126, "magnetic_order": "none"}, "notes_on_the_results": {"notes": ["Part of Sn 5p lies far down, among the s bands, which pull its lower mark down to −12.1 eV, and can pull its centre too, which comes out at −4.08 eV, so neither is given as a value.", "Part of Ge 4p lies far down, among the s bands, which pull its lower mark down to −10.6 eV, and can pull its centre too, which comes out at −3.84 eV, so neither is given as a value."]}, "run_times": {"this_property": ["Our DFT code, r²SCAN+rVV10 single point with density of states, 2 runs (8 atoms, 96 k-points, 832-point k-mesh for the density of states): 24 to 27 s each on 16 vCPUs (AMD EPYC).", "Of these, the runs added for the analysis of the shells (methods run: r²SCAN+rVV10) used 7.2 vCPU-minutes.", "Of these, the runs added for the analysis of the band edges (methods run: r²SCAN+rVV10) used 6.4 vCPU-minutes.", "A calculation may also rest on runs that weren't added for it."]}}